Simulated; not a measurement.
{"formula": "Sr2MgSbAs", "space_group": "Cmc2_1", "property": "spontaneous polarisation and its reversal", "method": {"name": "r²SCAN+rVV10, with a search for a non-polar structure from which the Berry phase could be followed, at 0 K", "program": "The DFT code, with our own scripts for that search", "known_error": "The error of these figures isn't known, since our tests against measurement counted no such run."}, "notes": ["Of three far references that were found, DFT was given only the two that a learned potential, PET-OMat, chose after relaxing each itself. No value here is the potential's.", "References were sought only in the crystal's primitive cell. An antipolar order that needs a larger cell wasn't tried, and could lie far lower, even below the crystal.", "The search can miss a real ferroelectric, as in our tests it did NaNO₂, which reverses by turning its groups.", "Spin–orbit coupling, which the path leaves out, may narrow the gap along it, and if it closes the gap the polarisation doesn't hold.", "The remaining notes are on the crystal's structure and ground state.", "The gap in r²SCAN+rVV10 is typically 20 to 30% too narrow, by our tests."], "caution": "Some of these results are doubtful; see the notes after them.", "structure": {"cell": {"a": 4.555, "b": 17.025, "c": 8.041}, "sites": [["Sr", "4a", 0, 0.0393, 0], ["Sr", "4a", 0, 0.2129, 0.3603], ["Mg", "4a", 0, 0.403, 0.1572], ["Sb", "4a", 0, 0.4332, 0.7966], ["As", "4a", 0, 0.1697, 0.7377]], "relaxed_in": "r²SCAN+rVV10", "starting_structure": "a calculated one from the Open Quantum Materials Database"}, "values": {"spontaneous_polarisation_μC_per_cm2": null, "switching_barrier_upper_bound_meV_per_atom": null, "polar_well_depth_upper_bound_meV_per_atom": null, "ideal_switching_field_upper_bound_MV_per_cm": null}, "ground_state": {"method": "r²SCAN+rVV10", "program": "dft", "energy_above_hull_meV_per_atom": 5, "magnetic_order": "none"}, "notes_on_the_results": {"notes": ["Those differ slightly, which adds to the error of any difference between the runs, and can by itself fail a check.", "This run failed a check, so its figures are only in these notes, as calculated, and aren't given as values. The non-polar structure that was found is so distant that, without a firm path to it, it says little of the polar well.", "No firm polarisation or barrier is given. The reference is a non-polar structure halfway to the reversed crystal, but it has no gap, or one under 0.15 eV, in r²SCAN+rVV10 (whose gaps are usually too narrow). Followed across the little gap that is left, its path gives a polarisation of 7.2 μC/cm² along −c and a barrier of 108 meV per atom, which are too unsure to be given as values. Each atom is taken straight to a nearby place of its kind in the reversed copy, so routes on which a group turns far, and most on which layers slide, aren't tried.", "Relaxed with its symmetry held, the reference has space group Cmcm, and came out 108 meV per atom above the crystal.", "With its own axes and origin, it has a = 4.757 Å, b = 17.485 Å and c = 7.281 Å, with Sr at 4a (0, 0, 0), Sr at 4c (0, 0.2056, 0.25), Mg at 4c (0, 0.402, 0.25), Sb at 4c (0, 0.5715, 0.25) and As at 4c (0, 0.8352, 0.25).", "Another reference, in space group P2/m, lies 133 meV per atom above the crystal. It gives no firm polarisation, since it has no gap, or one under 0.15 eV, in r²SCAN+rVV10 (whose gaps are usually too narrow). Followed across the little gap that is left, its path gives a polarisation of 48.6 μC/cm² along −c and a barrier of at most 288 meV per atom, which are too unsure to be given as values.", "The search found only far references, which take a large shear, or a shift of over 1.2 Å for some atom or 0.56 Å as a root mean square. A real crystal may well not switch by so long a route."]}, "run_times": {"this_property": ["The learned potential PET-OMat, screening of polarisation-switching paths (10 atoms, 3 paths): 13 s on 4 vCPUs (Intel Xeon).", "r²SCAN+rVV10 relaxation (10 atoms, 45 k-points, 7 steps): 20 s on 4 vCPUs (Intel Xeon).", "r²SCAN+rVV10 relaxation, 5 runs (10 atoms): from 8 s (72 k-points, 4 steps) to 25 s (40 k-points, 15 steps) on 16 vCPUs (AMD EPYC), summing to 66 s.", "r²SCAN+rVV10 single point (10 atoms, 360 k-points): 13 s on 16 vCPUs (AMD EPYC).", "r²SCAN+rVV10 single point with band energies, 4 runs (10 atoms): from 10 s (84 k-points, bands at 15 k-points) to 11 s (84 k-points, bands at 36 k-points) on 16 vCPUs (AMD EPYC), summing to 43 s.", "r²SCAN+rVV10 single point with band energies (10 atoms, 120 k-points, bands at 18 k-points): 23 s on 4 vCPUs (Intel Xeon).", "r²SCAN+rVV10 single point with Berry-phase polarisation, 2 runs (10 atoms, 196 k-points): 1.9 to 2.5 min each on 4 vCPUs (Intel Xeon).", "r²SCAN+rVV10 single point with Berry-phase polarisation (10 atoms, 196 k-points): 60 s on 16 vCPUs (AMD EPYC).", "r²SCAN+rVV10 single point with Berry-phase polarisation, 8 runs (10 atoms, 196 k-points): 33 to 60 s each on 4 vCPUs (Intel Xeon), summing to 6.4 min.", "r²SCAN+rVV10 single point with Berry-phase polarisation, 8 runs (10 atoms, 196 k-points): 14 to 24 s each on 16 vCPUs, summing to 2.7 min.", "Together these used 2.3 vCPU-hours."]}}